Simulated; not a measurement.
{"formula": "LaNbO4", "space_group": "I4_1/a", "property": "the electronic and static permittivities, Born charges and optical vibrations at Γ", "method": {"name": "the dielectric response, starting from the crystal as relaxed in PBE", "program": "our DFT code", "run_in": "PBE", "as_run": ["Our DFT code calculated the response to a field and the vibrations at Γ by perturbation theory in PBE, for the relaxed crystal."], "by_quantity": ["birefringence: PBE, of the electrons alone, at long wavelengths; in size", "refractive index: PBE, of the electrons alone, at long wavelengths"], "in_general": "Perturbation theory gives the electronic permittivity and, except in most magnets, the Born charges. Where it can't take the ground state's functional, another stands in. Harmonic vibrations give the ions' part. Against measurements, r²SCAN's electronic permittivity was typically 5% off (HSE06's 2%), at worst 31% high or 66% low, and the top frequency 3%. Across 120 crystals, r²SCAN's static permittivity was typically 4% off below 20, and 21% above. Our DFT code gives the electrons' response and force constants. A repeat uses VASP. Our own scripts take slopes where runs give only forces or Berry phases, impose symmetry and sum rules, find the modes, and apply Gonze and Lee's formulas."}, "notes": ["Our DFT code calculated the response to a field and the vibrations at Γ by perturbation theory in PBE, for the relaxed crystal."], "structure": {"origin_choice": 2, "cell": {"a": 5.432, "c": 11.74}, "sites": [["La", "4a", 0, 0.25, 0.125], ["Nb", "4b", 0, 0.25, 0.625], ["O", "16f", 0.1581, 0.0043, 0.71]], "relaxed_in": "PBE", "starting_structure": "a measured one from the Crystallography Open Database"}, "values": {"electronic_permittivity": 4.6, "static_permittivity": 17.9, "refractive_index": 2.145, "birefringence": 0.055, "lowest_optical_vibration_at_Γ_in_cm⁻¹": 90, "highest_vibration_at_Γ_without_the_longitudinal_shift_in_cm⁻¹": 783, "highest_vibration_at_Γ_with_the_longitudinal_shift_in_cm⁻¹": 794}, "notes_on_the_results": {"notes": ["Electronic permittivity ε∞, with the ions held: 4.68 in the plane of a and b and 4.45 along c, with a mean of 4.60. Well below the gap and above the vibrations, the mean gives a refractive index of 2.145, and the birefringence is 0.055, with the lower index for a field along c.", "Born charges in e, as means over directions: La +4.67, Nb +4.98, O −2.41 (principal values −4.04, −1.90 and −1.29).", "Static permittivity, with the ions free and the cell held: 19.4 in the plane of a and b and 15.0 along c, with a mean of 17.9. Of the 13.3 that the ions add to the mean, 3.94 comes from the vibration at 133 cm⁻¹ (kinetic energy 87% O), 3.20 from that at 168 cm⁻¹ (43% La, 31% Nb and 25% O) and 1.65 from that at 625 cm⁻¹ (76% O and 24% Nb). The polar vibrations' mean frequency, weighted by what each adds and taken over inverse squares, is 173 cm⁻¹.", "Optical vibrations at Γ, without the longitudinal shift, run from 90 to 783 cm⁻¹, and number 33. The lowest one's kinetic energy is 66% Nb and 24% O, and the highest one's 100% O. With the field that a long polar wave brings, the highest frequency in any direction is 794 cm⁻¹, and that vibration's kinetic energy is 79% O and 20% Nb."]}, "run_times": {"this_calculation": ["Our DFT code, PBE DFPT Γ-point phonons, permittivity and Born charges with their ground state (12 atoms, 60 k-points): 44 s on 16 vCPUs (AMD EPYC)."]}}